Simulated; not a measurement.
{"formula": "Cu2CdGeSe4", "space_group": "Pmn2_1", "property": "point defect", "of": {"defect": "Cd vacancy"}, "method": {"name": "r²SCAN supercell at one k-point, searched from several starting structures in PBEsol, corrected for its size, and set against HSE06's band edges", "program": "VASP 6.6.1, with our DFT code for the band edges and the permittivity, and pydefect 0.10.1 for the correction"}, "notes": ["Charges from +2 to −2 were calculated, in a supercell of 48 atoms whose images lie 9.6 Å apart. There, at one mean-value k-point, away from Γ, VASP relaxed 20 defect structures with PBEsol, and then, with r²SCAN, the best at each charge that the defect held. A relaxation stops, often at its first step in the second functional, once it is predicted to gain under 4 meV more in the first or 8 meV in the second, and that gain is counted. One that runs out of steps may have up to 50 meV left. The size correction (after Kumagai and Oba) uses a static permittivity of 12.0 to 12.6 by axis, from our DFT code's perturbation theory with r²SCAN. That functional gives this crystal a direct gap of only 0.21 eV, so the permittivity is a rough one, from a coarse k-mesh that avoids the points of high symmetry.", "At a charge of 0 or above, the vacancy's holes can bond the anions around it in many ways. So further starting structures brought those anions together, or moved one towards the empty site. The most promising new structures, if any, were also relaxed in r²SCAN, and count where it finds them clearly lower. A still lower one isn't ruled out.", "The remaining notes are on the crystal's structure and ground state.", "r²SCAN puts Cu's and Ag's filled d levels too high, so such a compound's gap is typically 0.6 to 1.1 eV too narrow, and can close."], "caution": "Some of these results are doubtful; see the notes after them.", "values": {"host_band_gap_eV": 0.94, "stable_charges": [0, -1, -2], "further_charges_may_be_stable": true, "transition_levels": [{"charges": "0/-1", "above_valence_band_eV": null, "below_conduction_band_eV": null}, {"charges": "-1/-2", "above_valence_band_eV": 0.2, "below_conduction_band_eV": 0.74}], "formation_energy_with_fermi_level_at_valence_band_top_eV": {"0": null, "-1": 1.83, "-2": 2.03}, "formation_energy_with_fermi_level_in_mid_gap_eV": 1.1, "growth_for_these_energies": {"favours_the_defect": "most", "chemical_potentials_from_elements_at_0_K_eV": {"Cd": -1.05}, "in_equilibrium_with": ["the phases into which the crystal would decompose, in its place", "elemental Ge", "solid CdSe from the Materials Project", "solid GeSe₂ from the Materials Project"]}, "unpaired_electrons": {"-1": 1, "-2": 0}}, "structure": {"cell": {"a": 8.102, "b": 6.891, "c": 6.62}, "sites": [["Cu", "4b", 0.2486, 0.1723, 0], ["Cd", "2a", 0, 0.3446, 0.4961], ["Ge", "2a", 0, 0.6745, 0.995], ["Se", "2a", 0, 0.3389, 0.8984], ["Se", "2a", 0, 0.7048, 0.3575], ["Se", "4b", 0.2336, 0.8463, 0.8627]], "relaxed_in": "r²SCAN", "starting_structure": "a calculated one from the Open Quantum Materials Database"}, "ground_state": {"method": "r²SCAN", "program": "our DFT code", "energy_above_hull_meV_per_atom": 6, "magnetic_order": "none"}, "notes_on_the_results": {"notes": ["Aligned by the mean electrostatic potential, HSE06's valence-band top lies 0.55 eV below r²SCAN's, and its conduction-band bottom 0.17 eV above r²SCAN's, whose gap is 0.21 eV with the supercell's settings. Unless it is said below, a deep level stays put while those edges move, so its depth changes by that edge's shift.", "The level (0/−1) isn't given: a further hole may well be held like the one before it, but this method can't show how deeply. It isn't known whether the defect can turn positive. At a charge of −1 the hole has a wide orbital made of the band's own states, so that hole's energy is counted from the valence-band top, and moves with it from r²SCAN to HSE06.", "At a charge of −2, its 4 nearest Se (at first 2.65 to 2.68 Å away) move about 0.2 Å inwards. At a charge of −1, with one unpaired electron, its 4 nearest Se (at first 2.65 to 2.68 Å away) move about 0.2 Å inwards.", "These energies put the crystal 6 meV per atom above its competing phases of other formulas, which is within the functional's error, so it is taken as level with them, which narrows the chemical potentials' range or fixes them.", "The following capture's numbers are only for information, and aren't settled, since a carrier has a wide orbital, which so small a cell confines. At a charge of −1 the defect can capture an electron from the conduction-band bottom, which frees 0.74 eV. The atoms then move, by 0.9 amu^½ Å in mass-weighted distance, and give 0.05 eV to phonons, so the emission peaks at 0.68 eV. Of that relaxation, 0.03 eV is the correction for the cell's size, mostly for the ions' polarisation beyond it. The motion and its forces are only those within the cell. They relax too little within the cell for the phonons' energy to be told from noise, but by a classical estimate the band is 0.12 eV wide at half its height at 300 K. As it came, that energy is 19 meV, for a Huang–Rhys factor of 2.8, which is only for information. The two states' parabolas cross 2.2 eV up, which is the classical barrier to capture without light. Any error in HSE06's gap passes into these energies.", "These further numbers aren't settled. By r²SCAN's own states, at 0, −1 and −2, (0/−1) lies 1.86 eV inside the valence band. A carrier in a wide orbital is counted from its band edge there, and moves with it from r²SCAN to HSE06. The energy of so spread a hole depends on the cell. At its one k-point, the perfect crystal's highest filled level lies 0.21 eV below the valence-band top.", "With the Fermi level at the conduction-band bottom, Cu on Cd's site and a distant vacancy of Cu together cost 0.6 eV less, so there this vacancy may turn into such a pair.", "These numbers aren't settled, and are only for information. With the Fermi level at the valence-band top, the formation energy came out at 1.78 eV or less at a charge of 0. A bound isn't a run's energy, but that of the next charge with a weakly bound carrier added.", "Another form of this crystal is 3 meV per atom lower, so this one may be unstable to a distortion that this supercell can't hold."], "on_the_method": {"known_error": "This sort of defect wasn't checked systematically, but donors' levels deeper than 0.1 eV were 0.4 eV from measured ones on average, and anion vacancies' 0.6 eV; formation energies were 0.5 eV off for Schottky and Frenkel pairs, nearly all in halides, and a like calculation of neutral oxygen vacancies was 0.8 eV off."}}, "run_times": {"this_property": ["Our DFT code, r²SCAN single point (16 atoms, 36 k-points): 26 s on 4 vCPUs (AMD EPYC).", "Our DFT code, HSE06 single point, 2 runs (16 atoms, 54 k-points): 4.3 to 4.7 min each on 16 vCPUs (AMD EPYC).", "Our DFT code, HSE06 single point with band energies (16 atoms, 54 k-points, bands at 4 k-points): 7.3 min on 16 vCPUs (AMD EPYC).", "Our DFT code, r²SCAN single point with band energies (16 atoms, 54 k-points, bands at 4 k-points): 33 s on 4 vCPUs (AMD EPYC).", "Our DFT code, r²SCAN DFPT permittivity and Born charges with their ground state (16 atoms, 36 k-points): 11 min on 16 vCPUs (AMD EPYC).", "Our DFT code, r²SCAN DFPT Γ-point phonons with their ground state (16 atoms, 36 k-points): 98 min on 16 vCPUs (AMD EPYC).", "pydefect, finite-size charge corrections, 15 runs: 2 to 3 s each on 4 vCPUs, summing to 37 s.", "Its runs, timed or not, include those on the perfect crystal, and any on an element, but not those behind its hull of competing phases."]}}